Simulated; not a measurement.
{"formula": "SbP2", "space_group": "C2/m", "property": "optical response and colour of a metal", "method": {"name": "r²SCAN+rVV10", "program": "dft", "known_error": "In our tests on 21 metals, its reflectance near 633 nm missed the measured one by 4 percentage points in the median, but by 19 to 28 in copper, TiN and AuAl₂, and in an earlier test by 38 in VN."}, "notes": ["The spectrum is that of independent particles, without local fields or spin–orbit coupling. The free electrons' damping isn't calculated, but taken as 0.1 eV. The transitions between bands are smeared by 0.1 eV, and their lifetimes, which would smooth peaks and dips, are left out.", "A reflectance is a flat surface's at normal incidence, and the colour is that of its mirror reflection in daylight. They and ε are means over polarisations. The film is free-standing and has that mean ε, and the sunlight is AM1.5G. The sphere is far smaller than the wavelength, and a value for a range is a mean over photon energy. The dip is the lowest clear local minimum from 390 to 750 nm, and its place is only rough.", "Local fields would change ε most for light polarised perpendicular to its layers.", "The lowest plasmon is taken as the first energy at which ε₁ rises through zero with an ε₂ under 2, or under 5 if that zero is sharp. The strongest peak of energy loss can lie far higher. Over 8 eV ε₁ often grazes zero, so the plasmon can be many eV wide, and another zero could have counted. Its energy hasn't been tested against measurement."], "structure": {"cell": {"a": 12.414, "b": 3.701, "c": 6.295, "beta": 96.73}, "sites": [["Sb", "4i", -0.0005, 0, 0.2571], ["P", "4i", 0.307, 0, 0.5197], ["P", "4i", 0.3559, 0, 0.1947]], "relaxed_in": "r²SCAN+rVV10", "starting_structure": "a calculated one from the Alexandria database"}, "values": {"unscreened_plasma_energy_of_free_electrons_eV": 2.29, "least_unscreened_plasma_energy_over_polarisations_eV": 1.51, "polarisation_of_plasmon_and_onset": "in the direction in which the crystal conducts best", "lowest_plasmon_eV": 17.33, "interband_onset_eV": null, "reflectance_percent": {"450 nm": 41, "550 nm": 44, "633 nm": 45, "650 nm": 46}, "permittivity_at_633_nm": {"ε1": 12, "ε2": 12}, "dip_in_reflectance": {"wavelength_nm": 440, "reflectance_percent": 41}, "interband_ε2": {"0.5 eV": 31, "0.75 eV": 36, "1 eV": 17, "1.25 eV": 14, "1.5 eV": 12, "2 eV": 12, "3 eV": 16, "5 eV": 13}, "colour_CIELAB": {"L*": 72, "a*": 1, "b*": 3, "C*": 3}, "sunlight_absorbed_by_an_opaque_piece_percent": 53, "daylight_through_a_10_nm_film_percent": 31, "width_of_hyperbolic_range_eV": 0.0, "absorption_of_a_small_sphere_in_water_um2_per_um3": {"400 to 700 nm": 13, "700 to 1350 nm": 4.1}, "mean_interband_ε2_from_800_to_2500_nm": 23}, "ground_state": {"method": "r²SCAN+rVV10", "program": "dft", "energy_above_hull_meV_per_atom": 101, "magnetic_order": "none"}, "notes_on_the_results": {"notes": ["The free electrons' plasma energy is 2.29 eV (2.8 at 10° from c, 2.4 along b and 1.5 nearly perpendicular to the bc plane). The plasmon is given for light polarised in the direction in which the crystal conducts best. That polarisation's ε₁ first rises through zero at 0.27 eV, but with an ε₂ of 54 that is too damped to count as a plasmon. The lowest zero that is sharp, or has little loss, is the plasmon at 17.33 eV.", "Up to 8 eV, the mean ε₂ of the transitions between bands has local peaks of 46 at 0.6 eV and 17 at 3.4 eV. For light polarised in the direction in which the crystal conducts best, the ε₂ of the transitions between bands is already over 1 at 0.3 eV, the lowest energy that is looked at, so no onset is given. A clear window, in which it stays under 1 just above the plasmon, is looked for only where the plasmon lies under 5 eV.", "At 633 nm, by axis, ε is −2.7 + 8.9i perpendicular to the ab plane, 18 + 8.2i along a and 20 + 17i along b. Depending on the polarisation, the reflectance runs from 41 to 48%, a contrast of 7 points.", "The absorption of a small sphere of it in water has no strong, clear peak between 0.5 and 5 eV, but rises to 37 μm² per μm³ by 5 eV. The sphere's plasmon needs ε₁ near −3.5 and a small ε₂.", "From 0.66 eV to 2.35 eV, ε₁ is negative for one polarisation and positive for another, and that is the widest of several such stretches. But to count as hyperbolic it has to be larger in size than ε₂ in both, and no such range is 0.05 eV wide. Within that stretch it comes nearest at 1.44 eV, where ε is −12 + 17i at 4° from c and 18 + 8.0i nearly perpendicular to the bc plane.", "The remaining notes are on the crystal's structure and ground state.", "Another structure of this formula, one from Alexandria in space group C2/m too but with its atoms arranged differently, lies 48 meV per atom below the crystal."]}, "run_times": {"this_property": ["r²SCAN+rVV10 single point with independent-particle optics (6 atoms, 432 k-points, 67 bands, k·p interpolation between the k-points): 98 s on 4 vCPUs (Intel Xeon)."]}}